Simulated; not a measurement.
{"formula": "BiSbO4", "space_group": "C2/c", "property": "thermal expansion", "method": {"name": "the quasi-harmonic approximation to first order (Grüneisen's relation), by finite displacements in r²SCAN", "program": "The DFT code for the forces and stresses, with our own scripts for the phonons and their sums", "known_error": "In our test of r²SCAN on 31 insulators without moments, mostly simple and all bonded in three dimensions, the mean coefficient near 300 K was typically 9% from the measured one, and nine in ten were within 20%, while the seven whose axes were compared, all uniaxial, were typically 1 × 10⁻⁶/K off along an axis and 4 at worst, which a crystal that expands more may exceed."}, "notes": ["The phonons are frozen waves at 4 special wavevectors, in supercells of up to 24 atoms, with the crystal pulled and pushed by up to 0.8%.", "The modes and the stiffness are kept as at 0 K, so above 300 K a real crystal's coefficient usually rises further than these do.", "The full quasi-harmonic approximation, which lets the crystal soften as it swells and here, as a simplification, takes each frequency as a straight line in the strain, tends to overshoot in insulators.", "The listed modes are at the volume of 0 K, and their Grüneisen parameters are for pressure from all sides. A single mode's is less sure than a group's, above all at a low frequency.", "Left out are defects, melting and other changes of phase, and any anharmonicity beyond the modes' shift with strain.", "A mean coefficient is over the directions, and at one temperature unless a range is named. The bulk moduli are Reuss's bound. Those at 0 and 300 K are the static lattice's at those temperatures' volumes, so they have only the softening that comes from swelling. The modes are grouped by frequency, and their Grüneisen parameters are weighted by heat capacity. Those, the thermal pressures and any compliances are at the volume of 0 K with zero-point motion, and the mean coefficient is the thermal pressure over three times the modulus there.", "Wavevectors q are in the reciprocal axes of the conventional cell.", "The vibrations are calculated without spin–orbit coupling, which can shift them with such heavy atoms.", "The remaining notes are on the crystal's structure and ground state.", "With spin–orbit coupling a gap in r²SCAN is usually too narrow, so it needn't be nearer the real one than the gap without."], "caution": "Some of these results are doubtful; see the notes after them.", "structure": {"cell": {"a": 12.056, "b": 4.917, "c": 5.507, "beta": 104.96}, "sites": [["Bi", "4e", 0, 0.2379, 0.25], ["Sb", "4c", 0.25, 0.25, 0], ["O", "8f", 0.0963, 0.0921, 0.9614], ["O", "8f", 0.1879, 0.4599, 0.6828]], "relaxed_in": "r²SCAN", "starting_structure": "a measured one from the Crystallography Open Database"}, "values": {"mean_linear_expansion_at_300_K_1e-6_per_K": 8.5, "expansion_by_axis_at_300_K_1e-6_per_K": {"a": 5.3, "b": 5.1, "c": 12.5}, "principal_expansions_at_300_K_1e-6_per_K": [3.9, 5.1, 16.6], "mean_linear_expansion_by_temperature_1e-6_per_K": {"100 K": 4.3, "200 K": 7.0, "300 K": 8.5, "400 K": 9.3, "500 K": 9.8, "700 K": 10.2, "1000 K": 10.5, "1300 K": null}, "mean_linear_expansion_from_300_to_1000_K_1e-6_per_K": 9.9, "fully_quasi_harmonic_expansion_at_300_K_1e-6_per_K": 8.9, "mean_gruneisen_parameter_at_300_K": 0.85, "mean_frequency_by_third_of_the_modes_cm-1": {"lowest": 129, "middle": 315, "highest": 603}, "gruneisen_parameter_by_third_of_the_modes": {"lowest": 1.0, "middle": 0.7, "highest": 0.8}, "part_of_mean_expansion_by_third_of_the_modes_1e-6_per_K": {"lowest": 4.3, "middle": 2.5, "highest": 1.7}, "thermal_pressure_at_300_K_MPa_per_K": 2.1, "zero_point_swelling_percent_of_volume": 0.73, "volume_at_300_K_Å3_per_atom": 13.3, "density_at_300_K_g_per_cm3": 8.21, "static_bulk_modulus_GPa": 83, "bulk_modulus_at_0_K_GPa": 81, "bulk_modulus_at_300_K_GPa": 78, "heat_capacity_at_constant_pressure_at_300_K_J_per_K_mol_atoms": 19.4, "specific_heat_at_300_K_J_per_g_K": 0.294, "calculated_wavevectors": [{"at": "q = (1, 0, 0)", "percent_of_zone": 25.0, "modes_as_cm-1_and_gruneisen_parameter": [[31, 5.6], [35, 5.7], [77, 1.3], [85, 0.5], [100, 1.2], [118, 0.2], [120, 0.7], [123, 2.8], [145, 0.4], [181, 0.6], [193, 2.66], [202, -0.03], [240, -0.21], [251, 0.08], [277, 0.45], [279, 0.63], [281, 1.2], [283, 1.0], [293, 0.56], [308, -0.37], [343, 1.07], [389, 1.34], [423, 1.83], [430, 0.42], [431, 0.69], [463, 0.69], [496, 0.93], [512, 0.64], [566, 1.01], [592, 0.73], [638, 0.99], [647, 0.61], [699, 0.63], [710, 0.71], [754, 0.81], [765, 0.4]]}, {"at": "q = (1, 0, 1/2)", "percent_of_zone": 25.0, "modes_as_cm-1_and_gruneisen_parameter": [[75, 0.7], [75, 0.7], [85, 0.3], [85, 0.3], [116, 0.7], [116, 0.7], [144, 1.0], [144, 1.0], [181, 0.48], [181, 0.48], [216, 0.34], [216, 0.34], [226, 0.22], [226, 0.22], [266, 0.48], [266, 0.48], [291, 1.7], [291, 1.7], [314, -0.39], [314, -0.39], [385, 1.2], [385, 1.2], [391, 1.09], [391, 1.09], [433, 0.86], [433, 0.86], [519, 0.66], [519, 0.66], [582, 0.74], [582, 0.74], [629, 0.78], [629, 0.78], [708, 0.84], [708, 0.84], [757, 0.45], [757, 0.45]]}, {"at": "q = (1/2, 1/2, 0)", "percent_of_zone": 25.0, "modes_as_cm-1_and_gruneisen_parameter": [[64, 0.9], [69, 1.2], [69, 2.1], [101, 1.0], [109, 0.3], [132, 1.9], [135, 1.2], [145, 1.4], [155, 1.2], [167, 1.3], [205, -0.27], [211, 0.3], [229, 0.07], [235, 0.73], [260, 0.98], [263, 0.72], [270, 0.65], [288, 0.6], [321, 0.1], [335, -0.57], [361, 1.33], [391, 1.67], [411, 1.24], [420, 0.85], [429, 0.91], [448, 0.78], [467, 0.89], [497, 1.06], [579, 1.05], [604, 0.77], [610, 0.79], [645, 0.72], [673, 0.72], [698, 0.87], [768, 0.46], [770, 0.52]]}, {"at": "q = (1/2, 1/2, 1/2)", "percent_of_zone": 25.0, "modes_as_cm-1_and_gruneisen_parameter": [[52, 1.1], [57, 0.2], [59, 2.0], [94, 0.1], [112, 0.7], [131, 0.7], [135, 0.1], [157, 0.8], [177, 0.34], [193, 0.99], [203, 0.64], [209, 0.63], [220, 0.77], [246, 0.58], [248, 0.79], [262, 0.49], [274, 0.19], [287, 1.04], [334, 0.33], [350, 0.01], [373, 1.03], [387, 1.18], [404, 1.2], [415, 1.18], [439, 0.98], [450, 0.92], [483, 0.85], [493, 0.89], [559, 0.88], [611, 0.95], [634, 0.77], [652, 0.66], [681, 0.54], [720, 0.8], [744, 0.42], [760, 0.56]]}]}, "measured": ["Measured: volume 12.86 Å³/atom (293 K, diffraction)."], "ground_state": {"method": "r²SCAN", "program": "dft", "energy_above_hull_meV_per_atom": 0, "magnetic_order": "none"}, "notes_on_the_results": {"notes": ["As a check, a set that samples the zone more coarsely (one special wavevector, in a supercell of 48 atoms) gives a mean coefficient of 8.1 × 10⁻⁶/K and a mean Grüneisen parameter of 0.81, both at 300 K. In one direction the two sets' coefficients differ by up to 1.5 × 10⁻⁶/K. Both sets were chosen by the learned potential PET-MAD, which gives 7.1 × 10⁻⁶/K for the mean coefficient at 300 K, on a structure that the potential relaxed and DFT didn't.", "By 1300 K its length in one direction has changed by over 1.7%, beyond which this first-order theory isn't trusted. At face value, and if the crystal stays solid, its mean coefficient is 10.6 × 10⁻⁶/K at 1300 K, which isn't counted as a result.", "In the coarser set of wavevectors, the Grüneisen parameters of the groups of modes differ by up to 0.14, and their mean frequencies by up to 5%.", "Modes with a negative Grüneisen parameter cancel 2% of what the rest adds to the mean coefficient. In the coarser set that share is 1%.", "In so low a symmetry the expansion's principal directions needn't be the cell's axes. That of the lowest coefficient lies at 19° to a, 90° to b and 56° to c, and that of the highest at 71° to a, 90° to b and 34° to c. At the rate that holds at 300 K, β changes by −0.56° for each 1000 K.", "In DFT the crystal has no imaginary mode at the wavevectors that were calculated for these numbers, near the volume that zero-point motion gives it. It is stable throughout the zone in the learned potential PET-MAD, on a structure that the potential relaxed and DFT didn't. But in the learned potential PET-OMat, which relaxes the structure in place of DFT, the crystal has an imaginary mode of 34i cm⁻¹ at rest or under a slight strain. None of the distortions that DFT tried, which a separate search in learned potentials chose and which were frozen in with nothing relaxed, lowers its energy by as much as 0.3 meV per atom. If it has a very soft mode after all, so few wavevectors miss what that adds.", "A separate calculation of its harmonic spectrum, by frozen waves, found no imaginary mode at its own wavevectors.", "The remaining notes are on the crystal's structure and ground state.", "Without spin–orbit coupling, a wide gap in r²SCAN of an oxide of Bi is typically within about 10% of the measured edge of absorption."]}, "run_times": {"this_property": ["The learned potential PET-OMAD, relaxation, and quasi-harmonic phonons in supercells (12-atom unit cell): 3.5 min on 4 vCPUs (AMD EPYC).", "The learned potential PET-MAD, relaxation, and quasi-harmonic phonons in supercells (12-atom unit cell): 4.3 min on 4 vCPUs (AMD EPYC).", "The learned potential PET-OMat, relaxation, and quasi-harmonic phonons in supercells (12-atom unit cell): 3.9 min on 4 vCPUs (AMD EPYC).", "The learned potential PET-MAD, search for soft phonons and shears in small supercells, with nothing relaxed (12-atom unit cell, 6 irreducible q-points): 46 s on 4 vCPUs (AMD EPYC).", "The learned potential PET-OMat, search for soft phonons and shears in small supercells, with nothing relaxed (12-atom unit cell, 6 irreducible q-points): 35 s on 4 vCPUs (AMD EPYC).", "r²SCAN single point, 47 runs: from 10 s (12 atoms, 162 k-points) to 58 s (24 atoms, 120 k-points) on 4 vCPUs, summing to 10 min.", "r²SCAN single point, 557 runs: from 7 s (12 atoms, 240 k-points) to 50 s (48 atoms, 24 k-points, 543 eV cutoff) on 16 vCPUs, summing to 2.4 h.", "Together these used 41 vCPU-hours."]}}